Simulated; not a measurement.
{"formula": "Sc4OsGa3", "space_group": "P4/mmm", "property": "orbital make-up of the electronic states", "method": {"name": "r²SCAN, with Löwdin's projections of the states", "program": "our DFT code", "known_error": "In our tests on 61 crystals, our DFT code and VASP agreed within 0.05 eV on a centre and 1 point on a share nine times in ten, but another choice of orbitals often changes a share by 10 to 60% of itself, and typically moves a centre by 0.1 eV, or by 0.3 for an early metal's d and 0.7 for a metal's p."}, "notes": ["Our DFT code projects the states on free atoms' orbitals, made orthogonal by Löwdin's method, and our own script averages over energy, so counts and shares are approximate.", "A shell's centre is the mean energy of the middle 80% of its filled states, over all its element's atoms, and its marks are the means around their 10% and 90% points. Its count includes its share of the bonds, so a formally empty shell has one too.", "Energies are from the Fermi level, and states are counted down to −12 eV, or −17 for Sc 3d, Ga 4s and Ga 4p. A shell may have gaps between its marks, so its centre is a mean and needn't be a level. Weight in a distant band can pull a mark far out, and the centre too.", "Densities of states are of both spins, and are converged to about 5%, except beside narrow peaks and in dips. Those at the Fermi level are averaged over about 0.1 eV, so beside a steep edge they take in its tail.", "The rest of the states lies in shells that aren't named, such as most elements' outer s, or in no orbital, as between the atoms. Most metals' empty p shells aren't projected on, so their neighbours' counts and shares take in part of that weight.", "The d shell of Sc is wide enough to take in part of the neighbours' states, so its weight in the filled states and at the Fermi level can be too high.", "These states are calculated without spin–orbit coupling, which would split Os 5d."], "structure": {"cell": {"a": 3.296, "c": 13.341}, "sites": [["Sc", "2g", 0, 0, 0.1129], ["Sc", "2g", 0, 0, 0.3692], ["Os", "1c", 0.5, 0.5, 0], ["Ga", "1d", 0.5, 0.5, 0.5], ["Ga", "2h", 0.5, 0.5, 0.2388]], "relaxed_in": "r²SCAN", "starting_structure": "a calculated one from the Alexandria database"}, "values": {"filled_shells": {"Sc 3d": {"electrons_per_atom": 1.9, "centre_eV": -2.01, "lower_mark_eV": -5.3, "upper_mark_eV": -0.3}, "Os 5d": {"electrons_per_atom": 7.1, "centre_eV": -2.25, "lower_mark_eV": -3.5, "upper_mark_eV": -1.2}, "Ga 4s": {"electrons_per_atom": 1.2, "centre_eV": -6.64, "lower_mark_eV": -8.4, "upper_mark_eV": -3.5}, "Ga 4p": {"electrons_per_atom": 2.4, "centre_eV": -2.53, "lower_mark_eV": -6.1, "upper_mark_eV": -0.7}}, "states_at_the_fermi_level_per_eV_per_atom": 0.33, "mean_states_per_eV_per_atom_in_ranges_from_the_fermi_level": {"−1.5 to 0 eV": 0.59, "−0.3 to 0 eV": 0.42, "0 to 0.3 eV": 0.27, "0 to 1.5 eV": 0.67}, "shares_at_the_fermi_level_percent": {"Sc 3d": 69, "Ga 4p": 19, "Ga 4s": 4, "Os 5d": 4, "the rest": 5}, "states_at_the_fermi_level_per_eV_per_atom_of_its_element": {"Sc 3d": 0.46, "Os 5d": 0.094, "Ga 4s": 0.032, "Ga 4p": 0.17}}, "ground_state": {"method": "r²SCAN", "program": "our DFT code", "energy_above_hull_meV_per_atom": 10, "magnetic_order": "none"}, "notes_on_the_results": {"notes": ["Within 1.5 eV of the Fermi level the density of states, per eV and atom and averaged over about 0.1 eV, is highest (1.15) at the upper end of that range. Within 1.5 eV of the Fermi level it is lowest (0.25) at +0.25 eV."]}, "run_times": {"this_property": ["Our DFT code, r²SCAN single point with density of states (8 atoms, 363 k-points, 2,000-point k-mesh for the density of states): 15 s on 16 vCPUs (Intel Xeon)."]}}